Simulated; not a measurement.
{"formula": "Y3Mg2Pt3In", "space_group": "Amm2", "property": "relaxed structure and formation energy", "method": {"name": "r²SCAN", "program": "our DFT code", "known_error": "On alloys and other crystals with few anions or none in our tests, it missed measured formation enthalpies by 0.05 eV per atom and volumes by 1.5% on average. Its competing phases and elements may have used any of our builds. Put on one zero, their energies agreed within 0.13 meV per atom in nine of ten, but about one magnetic run in fifty ended in another state."}, "notes": ["A learned potential took the relaxation's first steps, and DFT finished it. No distortion of lower symmetry was looked for, except any that an order of spins or orbitals brings, so the crystal may be unstable against one.", "The values with spin–orbit coupling rest on a further run, with no atom moved. All the others leave it out. In our tests on six compounds, our DFT code and VASP differed by 0.01 eV per atom on average in the coupling's effect on the formation energy.", "The hull is built from a list of measured and predicted phases of these elements, in the same method. Most of those were relaxed by a learned potential and then loosely by DFT, which in a few left the potential's cell as it was.", "In our tests the cohesive energies of 22 transition metals missed by 0.4 eV per atom on average, and a compound carries its elements' errors in proportion.", "The states at the Fermi level are averaged over about 0.1 eV.", "A label such as Y1 counts that element's sites, in the structure's order.", "The formation energy is relative to hcp Y (ferromagnetic in r²SCAN, unlike the real metal; the moments lower that metal by about 40 meV per Y atom), hcp Mg, fcc Pt and tetragonal In.", "Our list of phases has no other structure of this formula, so none was compared."], "structure": {"cell": {"a": 4.018, "b": 12.889, "c": 7.44}, "sites": [["Y", "2a", 0, 0, 0], ["Y", "4d", 0, 0.2027, 0.3788], ["Mg", "4e", 0.5, 0.1232, 0.7095], ["Pt", "2a", 0, 0, 0.5993], ["Pt", "4e", 0.5, 0.1693, 0.0821], ["In", "2b", 0.5, 0, 0.3383]], "relaxed_in": "r²SCAN", "before_relaxation": {"source": "a guess, made by putting other elements into another crystal's structure, and relaxing or resizing it with learned potentials", "space_group": "Amm2", "cell": {"a": 4.05, "b": 12.829, "c": 7.423}, "sites": [["Y", "2a", 0, 0, 0], ["Y", "4d", 0, 0.2019, 0.3755], ["Mg", "4e", 0.5, 0.1224, 0.7075], ["Pt", "2a", 0, 0, 0.5982], ["Pt", "4e", 0.5, 0.1711, 0.0767], ["In", "2b", 0.5, 0, 0.3364]]}}, "values": {"formation_energy_eV_per_atom": -1.048, "energy_above_hull_meV_per_atom": 5, "cohesive_energy_eV_per_atom": 4.96, "band_gap_eV": 0.0, "states_at_fermi_level_per_eV_per_atom": 0.67, "unenhanced_sommerfeld_coefficient_mJ_per_K2_per_mol_of_atoms": 1.59, "density_g_per_cm3": 8.75, "volume_Å3_per_atom": 21.4, "magnetic_order": "none", "formation_energy_with_spin_orbit_eV_per_atom": -1.032, "band_gap_with_spin_orbit_eV": 0.0, "states_at_fermi_level_with_spin_orbit_per_eV_per_atom": 0.66, "dimensions_of_bonding": 3, "is_polar": true, "nearest_neighbours_Å": {"Mg–Pt": 2.69, "Pt–In": 2.79, "Y–Pt": 2.98}, "neighbours": {"Y1": "5 Pt (1 at 2.98 and 4 at 3.03 Å), 2 In at 3.22 Å and 4 Mg at 3.35 Å", "Y2": "5 Pt (2 at 3.01, 2 at 3.02 and 1 at 3.09 Å), 4 Mg (2 at 3.26 and 2 at 3.34 Å) and 2 In at 3.31 Å", "Mg": "4 Pt (2 at 2.69, 1 at 2.83 and 1 at 2.84 Å), 1 Mg at 3.18 Å, 1 In at 3.19 Å and 6 Y (2 at 3.26, 2 at 3.34 and 2 at 3.35 Å)", "Pt1": "4 Mg at 2.69 Å, 2 In at 2.79 Å and 3 Y (1 at 2.98 and 2 at 3.09 Å)", "Pt2": "2 Mg at 2.83 and 2.84 Å, 1 In at 2.90 Å and 6 Y (2 at 3.01, 2 at 3.02 and 2 at 3.03 Å)", "In": "4 Pt (2 at 2.79 and 2 at 2.90 Å), 2 Mg at 3.19 Å and 6 Y (2 at 3.22 and 4 at 3.31 Å)"}, "shortest_distances_of_other_pairs_Å": {"Y–Y": 3.84}, "lowest_mixture_of_other_formulas": [{"formula": "YMgPt", "space_group": "Pnma", "share_of_atoms": 0.667, "formation_energy_eV_per_atom": -1.016, "structure_is_from": "our own calculations"}, {"formula": "YPtIn", "space_group": "P-62m", "share_of_atoms": 0.333, "formation_energy_eV_per_atom": -1.126, "structure_is_from": "the Materials Project"}], "energy_above_that_mixture_meV_per_atom": 5}, "notes_on_the_results": {"notes": ["The relaxed crystal is itself among the listed phases, one built by analogy with a form of Ce₃Mg₂Au₃In.", "No lower state came from starting with parallel or opposed spins."]}, "run_times": {"relaxation_and_ground_state": ["The learned potential PET-MAD, first guess at the structure, which DFT may not use (9 atoms): 12 s on 4 vCPUs (AMD EPYC).", "Our DFT code, r²SCAN single point, 8 runs (9 atoms): from 13 s (168 k-points, light settings) to 33 s (480 k-points) on 4 vCPUs (AMD EPYC), summing to 3.1 min.", "Our DFT code, r²SCAN single point, 4 runs (spin-polarised, light settings): from 13 s (9 atoms, 168 k-points) to 20 s (18 atoms, 96 k-points) on 16 vCPUs (AMD EPYC), summing to 65 s.", "Our DFT code, r²SCAN relaxation (9 atoms, 180 k-points, 4 steps): 12 s on 16 vCPUs (AMD EPYC).", "Our DFT code, r²SCAN single point with band energies (9 atoms, 224 k-points, bands at 211 k-points): 17 s on 16 vCPUs (AMD EPYC).", "Our DFT code, r²SCAN single point with density of states (9 atoms, 96 k-points, 768-point k-mesh for the density of states): 13 s on 16 vCPUs (AMD EPYC).", "Our DFT code, r²SCAN+SOC single point with density of states (9 atoms, 96 k-points, 768-point k-mesh for the density of states): 30 s on 16 vCPUs (AMD EPYC).", "Together these used 50 vCPU-minutes."]}}